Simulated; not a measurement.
{"fragment": "Ru(cyclo[CCHCHCHCH])Cp", "formula": "RuC10H9", "abbreviations": {"Cp": "cyclopentadienyl, C5H5"}, "face": "RuAl(110)", "about": "Part of a network of reactions for the thermal atomic layer deposition of RuAl on itself. The slab was cut from the crystal at rev-vdW-DF2's lattice (a = 2.993 Å), and is 6.3 Å thick, with its lowest 50% of atoms held and Al and Ru outermost. In rev-vdW-DF2 its surface energy is 42% above that of the lowest face that was tried, (100), at chemical potentials midway between those of the film's equilibria with its two neighbouring solids. In rev-vdW-DF2's tests of this slab with Cl, CO and an adatom, a finer k-mesh than the energies' moved an energy of adsorption by up to 0.007 eV (0.4%), a wider cell (where the site was the same) by 0.01 eV (0.6%), and more held layers by 0.05 eV (2.7%), where the percentages are of those energies' mean size. The clean slab has no moment in rev-vdW-DF2, but r²SCAN+rVV10 has a magnetic state that is 1 meV an atom lower, which isn't used.", "method": "Plane-wave PAW DFT. rev-vdW-DF2 made the structures and vibrations, from starts that learned potentials proposed, and r²SCAN+rVV10, optB88-vdW and RPBE are single points on those structures. optB88-vdW is close kin to rev-vdW-DF2, so their agreement shows little, and RPBE has no dispersion, so it binds large fragments too weakly. A star marks what is adsorbed. Each fragment is alone in its cell on a clean face, where a film that grows is crowded and rough. Energies are electronic, with no zero-point energy unless they say so. The slab is Al56Ru56, with its lowest 56 atoms held, in a cell of 1.77 nm² by 25 Å, with a dipole correction. Its k-mesh is 2×2 shifted for structures and 3×3 shifted for energies, which are extrapolated from a Gaussian smearing of 0.2 eV. Each energy had a search for lower electronic states. rev-vdW-DF2's also tested for a magnet, and the other methods have spin only where it found one. Free molecules and solids were relaxed in rev-vdW-DF2 too, in cells and meshes of their own, and each method has one cutoff for them and the slab. Atoms count as bonded within 1.22 times the sum of their covalent radii plus 0.1 Å, and hollows of different stacking aren't told apart. Wavenumbers are with the slab held still, so by the reduced mass the stretch of a bond to one of its atoms is too low, by up to about half where that atom is much the lighter.", "search": "The learned potential PET-MAD relaxed 112 starts, which were made by docking it at random sites. It then tried 96 changes to the lowest. Another learned potential relaxed 144 more starts. DFT relaxed 4 of the proposed structures.", "known_errors": ["Against 9 binding energies of H, O and small molecules on Ru, Rh and Ir, derived from measurements, the mean absolute error was 0.33 eV (29% of the mean size) in rev-vdW-DF2, 0.49 (43%) in r²SCAN+rVV10, 0.33 (29%) in optB88-vdW and 0.29 (25%) in RPBE. In rev-vdW-DF2, all of them were too strong. RPBE's error is mostly that of NH₃ and two alkanes, which it binds too weakly or not at all. In rev-vdW-DF2, 7 differences between them of over 0.2 eV (0.61 on average) were 25% off, and 100% had the right sign. So rev-vdW-DF2 missed our pass mark (0.2 eV and 25%, with differences under 50% off and 85% right in sign). Trends between faces are barely tested. No measured case had a halogen, a precursor or a large ligand, or was on Mo or a compound.", "In all 26 whole reactions that were checked against tabulated enthalpies (of metal halides, carbonyls and RuO₄), all four methods put the way from the gaseous precursor to the film too far uphill, by a mean 1.6 to 1.9 eV a molecule (47% to 57% of the mean size). Their spread doesn't show this error, and how it's shared among the steps is unknown.", "A random 75 early fragments were searched again, about three times as hard and from another seed. In rev-vdW-DF2 that found a state over 0.1 eV lower (3% of a mean formation energy) in 6 of them, by at most 0.8 eV. The larger ones among them had had about 50 to 65 starts on PET-MAD, where later ones have 112."], "first_starts_that_became_something_else_on_PET-MAD": {"Ru(cyclo[CCHCHCHCH])2* + H*": 6, "Ru(cyclo[CCHCHCHCH])(cyclo[CCCHCHCH])* + 2 H*": 3, "Ru(CCHCHCHC)(Cp)* + H*": 2, "Ru(cyclo[CCCHCHCH])(Cp)* + H*": 1, "others": 1}, "formation_energy_eV": {"reaction": "Ru(solid) + 10 CH4(g) → Ru(cyclo[CCHCHCHCH])(Cp)* + 15.5 H2(g)", "rev-vdW-DF2": 9.74, "r²SCAN+rVV10": 10.99, "optB88-vdW": 9.8, "RPBE": 12.7, "range": "2.96 eV, 27% of their mean size (1.25 eV without RPBE)", "signs": "agree"}, "in_rev-vdW-DF2": {"bonded": "Ru to 1 Al and 2 Ru; C to 1 Al; C to 1 Ru (×4)", "bonds_to_the_slab_Å": {"Ru1–Ru(s)": [2.53, 2.54], "Ru1–Al(s)": [2.6], "C12–Al(s)": [2.13], "C13–Ru(s)": [2.22], "C15–Ru(s)": [2.27], "C17–Ru(s)": [2.27], "C19–Ru(s)": [2.22]}, "own_bonds_Å": {"Ru1–C2": 2.31, "Ru1–C4": 2.29, "C2–C4": 1.43, "Ru1–C6": 2.29, "C4–C6": 1.43, "Ru1–C8": 2.29, "C6–C8": 1.43, "Ru1–C10": 2.29, "C2–C10": 1.42, "C8–C10": 1.43, "Ru1–C12": 2.03, "C12–C13": 1.48, "C13–C15": 1.44, "C15–C17": 1.49, "C12–C19": 1.48, "C17–C19": 1.43}, "bader_charge_e": -0.83, "bader_charges_e": {"Ru1": 0.26, "C2": -0.09, "C4": -0.12, "C6": -0.1, "C8": -0.1, "C10": -0.09, "C12": -0.51, "C13": -0.14, "C15": -0.15, "C17": -0.15, "C19": -0.14}, "work_function_eV": {"clean": 4.91, "with_it": 4.31}, "d_band_centre_of_the_bonded_atoms_when_clean_eV": -0.83, "largest_move_of_a_slab_atom_Å": 0.16, "wavenumbers_cm-1": "47 55 64 86 113 126 155 212 254 282 290 301 309 345 405 558 563 564 611 741 751 756 767 775 777 807 812 821 833 849 880 892 921 982 986 989 995 1034 1039 1044 1096 1104 1218 1244 1272 1293 1332 1336 1341 1402 1409 3077 3082 3090 3098 3125 3133 3140 3152 3157", "poses_and_their_eV_above_it_on_the_structures_mesh": [["Ru to 1 Al and 2 Ru; C to 1 Al; C to 1 Ru (×4)", 0.0], ["Ru to 2 Al and 2 Ru; C to 2 Ru; C to 1 Al and 1 Ru (×2); C to 1 Ru (×2)", 0.12], ["Ru to 2 Al and 2 Ru; C to 1 Al and 1 Ru; C to 1 Ru (×4)", 0.17], ["Ru to 1 Al and 2 Ru; C to 1 Ru (×3); C to 1 Al and 1 Ru (×2)", 0.28]], "structure_Å": "Ru1 0.00 0.00 1.96; C2 0.63 1.19 3.84; H3 1.61 1.65 3.93; C4 -0.53 1.81 3.27; H5 -0.59 2.82 2.89; C6 -1.61 0.87 3.33; H7 -2.63 1.05 3.01; C8 -1.12 -0.33 3.94; H9 -1.69 -1.23 4.13; C10 0.26 -0.12 4.24; H11 0.93 -0.86 4.69; C12 1.18 -1.65 1.97; C13 0.72 -3.05 2.13; H14 -0.26 -3.29 2.55; C15 1.87 -3.90 2.21; H16 1.87 -4.88 2.70; C17 3.08 -3.04 2.21; H18 4.00 -3.36 2.70; C19 2.65 -1.68 2.13; H20 3.20 -0.83 2.54; Al(s) 0.92 -1.28 -0.11; Ru(s) 0.99 1.34 0.05; Ru(s) -1.58 -0.48 0.05; Ru(s) 0.98 -3.94 0.12; Ru(s) 3.40 -2.23 0.12"}, "notes_on_the_results": {"doubts": ["It has a ring that lies on the slab, and holds its Ru by only one carbon, so it's well on the way to splitting."]}, "run_times": ["a search for a fragment's poses with the learned potential PET-MAD (132 atoms): 952 s on 16 vCPUs (AMD EPYC).", "relaxations with a learned potential, and not DFT (132 atoms): 36 s on one shared H100.", "rev-vdW-DF2 relaxation of a slab, 5 runs (112 to 132 atoms): 59 to 1,253 s each on 16 vCPUs (AMD EPYC, Intel Xeon).", "rev-vdW-DF2 single point on a slab, with a search for lower electronic states, 3 runs (112 to 132 atoms): 43 to 1,091 s each on 16 vCPUs (AMD EPYC, Intel Xeon).", "r²SCAN+rVV10 single point on a slab, with a search for lower electronic states, 2 runs (112 to 132 atoms): 177 to 339 s each on 16 vCPUs (AMD EPYC, Intel Xeon).", "optB88-vdW single point on a slab, with a search for lower electronic states, 2 runs (112 to 132 atoms): 242 to 302 s each on 16 vCPUs (Intel Xeon).", "RPBE single point on a slab, with a search for lower electronic states, 2 runs (112 to 132 atoms): 69 to 123 s each on 16 vCPUs (AMD EPYC, Intel Xeon).", "rev-vdW-DF2 force constants of an adsorbate by finite differences in the DFT code, 4 runs (132 atoms): 1,020 to 1,511 s each on 16 vCPUs (Intel Xeon)."]}